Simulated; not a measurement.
{"step": "H2O* → OH* + H*", "covered_by": "O*, 8 in the cell, or 7.9 a nm²", "face": "Rh(111)", "about": "Part of a network of reactions for the thermal atomic layer deposition of Rh on itself. The slab was cut from the crystal at rev-vdW-DF2's lattice (a = 3.811 Å), and is 6.6 Å thick, with its lowest 50% of atoms held. In rev-vdW-DF2's tests of this slab with Cl, CO and an adatom, a finer k-mesh than the energies' moved an energy of adsorption by up to 0.01 eV (0.6%), a wider cell (where the site was the same) by 0.04 eV (2.1%), and more held layers by 0.06 eV (3.0%), where the percentages are of those energies' mean size. The clean slab has no moment in rev-vdW-DF2, but r²SCAN+rVV10 has a magnetic state that is 3 meV an atom lower, which isn't used.", "method": "Plane-wave PAW DFT in our DFT code. rev-vdW-DF2 made the structures and vibrations, from starts that learned potentials proposed, and r²SCAN+rVV10, optB88-vdW and RPBE are single points on those structures. optB88-vdW is close kin to rev-vdW-DF2, so their agreement shows little. RPBE has no dispersion, so it binds large fragments too weakly, to the slab and to each other. A star marks what is adsorbed. Energies are electronic, with no zero-point energy unless they say so. PET-MAD ran with D3 dispersion. The slab is Rh64, with its lowest 32 atoms held, in a cell of 1.01 nm² by 22.5 Å, with a dipole correction. Its k-mesh is 2×2 shifted for structures and 3×3 shifted for energies, which are extrapolated from a Gaussian smearing of 0.2 eV. Each energy had a search for lower electronic states. rev-vdW-DF2's also tested for a magnet, and the other methods have spin only where it found one. In a bond or a structure the slab's atoms are marked (s) and the layer's (l), and z is from the slab's highest atom under the layer alone. Atoms count as bonded within 1.22 times the sum of their covalent radii plus 0.1 Å, and hollows of different stacking aren't told apart. Wavenumbers are with the slab held still, so by the reduced mass the stretch of a bond to one of its atoms is too low, by up to about half where that atom is much the lighter. The layer is held still too, so the stretch of a heavy atom's bond to one of its light atoms can be several times too low. The layer's copies are spectators, and whatever the equation names is added to them. Every structure has that same count, which stay whole on the slab but are arranged anew, and its energy is taken against the layer alone, as its own search arranged it, which needn't be the lowest way. What is added can squeeze the spectators into the rest of a small cell, which can cost more than on a wide face at this coverage. Only a metal atom that is added, bare or in a complex, may bond to spectators, and not if one of its ligands is their like. Any other bond to one counts as another species, and so as another step. Whether such a layer would form, or last at a process's temperature, isn't tested here. Each reactant and product is at its lowest found, in a cell of its own with the whole layer.", "the_layer_alone_in_rev-vdW-DF2": {"copies_by_their_bonds": {"O to 3 Rh": 8}}, "search": "The learned potential PET-MAD began 18 scans and 40 guesses with the bonds half made, tried tops in 80 further arrangements of the spectators, and refined the lowest. DFT tried 3 of its lowest paths, and a lower one may exist. Moves between sites, of the spectators too, are taken to be faster than the step.", "known_errors": ["Against 15 barriers of small molecules on Ru, Rh, Ir and NiAl, derived from measurements (three are those of functionals that match molecular beams, one of them RPBE), the mean absolute error was 0.41 eV (46% of the mean size) in rev-vdW-DF2, 0.50 (55%) in r²SCAN+rVV10, 0.35 (39%) in optB88-vdW and 0.16 (18%) in RPBE. On average rev-vdW-DF2 put the 7 from the gas 0.56 eV (77%) too low, the 5 splittings on the surface 0.29 eV (31%) too low and the 3 recombinations 0.28 eV (22%) too high. In rev-vdW-DF2, 29 differences between them of over 0.2 eV (0.87 on average) were 58% off, and 86% had the right sign. So rev-vdW-DF2 missed our pass mark (0.2 eV and 25%, with differences under 50% off and 85% right in sign). RPBE met it. Trends between faces are barely tested. No measured case had a halogen, a precursor or a large ligand, or was on Mo or a silicide.", "That check is of clean faces. Among spectators only two values were checked, water's binding among O on Ru and CO's barrier to burning among O on Rh (with 0.44 of a layer, against the measured 0.5), and the mean absolute error was 0.18 eV (20% of the mean size) in rev-vdW-DF2, 0.33 (37%) in r²SCAN+rVV10, 0.18 (21%) in optB88-vdW and 0.27 (30%) in RPBE. These are too few for a pass.", "A lower arrangement may exist. A fragment that is no step's reactant has seldom had such a start.", "Of 161 random states and tops on covered faces, a search twice as long from another seed found one lower by over 0.1 eV for 29 (18%), by 1.12 eV at most, and only a higher one for 25. It found one for 1 of the 2 that had none.", "In 14 random cases with no spin in the narrower cells, VASP's r²SCAN+rVV10 gave the saddles' heights over their two ends within 0.008 eV of this program's on average (1.0% of their mean size), and 0.04 eV at worst."], "outcome": "The top is a saddle that was converged on DFT's forces, with a negative curvature along its mode. DFT relaxations from its two sides gave the structures before and after it. Those could stop at 0.05 eV/Å, so either may be a shelf and no true minimum.", "top_above_the_reactants_eV": {"covered": {"r²SCAN+rVV10": 2.19, "optB88-vdW": 2.11, "RPBE": 2.12}, "clean": {"rev-vdW-DF2": 0.92, "r²SCAN+rVV10": 0.97, "optB88-vdW": 0.95, "RPBE": 1.01}}, "top_above_the_free_molecule_eV": {"covered": {"r²SCAN+rVV10": 1.59, "optB88-vdW": 1.64, "RPBE": 2.15, "signs": "agree"}, "clean": {"rev-vdW-DF2": 0.41, "r²SCAN+rVV10": 0.32, "optB88-vdW": 0.44, "RPBE": 0.93}}, "top_above_the_products_eV": {"covered": {"r²SCAN+rVV10": 1.3, "optB88-vdW": 1.04, "RPBE": 0.9}, "clean": {"rev-vdW-DF2": 0.95, "r²SCAN+rVV10": 1.14, "optB88-vdW": 0.94, "RPBE": 0.77}}, "reaction_energy_eV": {"covered": {"rev-vdW-DF2": 1.01, "r²SCAN+rVV10": 0.88, "optB88-vdW": 1.08, "RPBE": 1.21, "range": "0.33 eV, 32% of their mean size (0.20 eV without RPBE)", "signs": "agree"}, "clean": {"rev-vdW-DF2": -0.03, "r²SCAN+rVV10": -0.17, "optB88-vdW": 0.01, "RPBE": 0.24}}, "rise_of_the_top_from_the_clean_face_eV": {"r²SCAN+rVV10": 1.27, "optB88-vdW": 1.2, "RPBE": 1.22, "signs": "agree"}, "rates": {"about": "By transition-state theory, at kT/h over the highest in free energy of the top and the two sides, with no tunnelling, diffusion or count of equivalent paths. Where two fragments meet, a constant is per site, and is to be multiplied by both coverages. The adsorbate's atoms vibrate harmonically on a rigid slab, with imaginary modes and those under 50 cm⁻¹ raised to that, which understates the entropy of what is loosely bound. They leave out the layer's own vibrations and the entropy of its arrangements.", "°C": [200, 300, 400], "forward": {"rev-vdW-DF2_zero_point_change_to_the_top_eV": -0.23, "rev-vdW-DF2_prefactor_over_the_top_at_300_°C_per_s": "4.1e+12", "log10_rate_constant_per_s": {"rev-vdW-DF2": [-6.8, -3.3, -0.9], "r²SCAN+rVV10": [-8.3, -4.6, -2.0], "optB88-vdW": [-7.5, -4.0, -1.4], "RPBE": [-7.6, -4.0, -1.5], "range": [1.5, 1.3, 1.1], "range_without_RPBE": [1.5, 1.3, 1.1]}}, "backward": {"rev-vdW-DF2_zero_point_change_to_the_top_eV": -0.1, "rev-vdW-DF2_prefactor_over_the_top_at_300_°C_per_s": "2.3e+13", "log10_rate_constant_per_s": {"rev-vdW-DF2": [3.3, 5.2, 6.5], "r²SCAN+rVV10": [0.4, 2.8, 4.4], "optB88-vdW": [3.3, 5.1, 6.4], "RPBE": [4.7, 6.3, 7.4], "range": [4.3, 3.5, 3.0], "range_without_RPBE": [2.9, 2.4, 2.1]}}, "from_the_gas": {"about": "Of an ideal gas that is trapped at every collision, and then either leaves or takes this step, on 15 sites a nm². It assumes a free way to where the path begins, which may be a ready hole in the layer, so the real chance may be orders of magnitude lower.", "collisions_per_site_and_s_at_10_Pa": [19000.0, 17000.0, 16000.0], "log10_chance_per_collision_if_the_way_in_is_free": {"rev-vdW-DF2": [-18.7, -15.8, -13.8], "r²SCAN+rVV10": [-18.6, -15.7, -13.7], "optB88-vdW": [-19.0, -16.1, -14.1], "RPBE": [-24.5, -20.7, -18.0], "range": [5.9, 5.0, 4.3], "range_without_RPBE": [0.4, 0.4, 0.4]}}}, "in_rev-vdW-DF2": {"apart": {"H2O*": "O to 1 Rh", "H*": "H to 3 Rh", "OH*": "O to 2 Rh"}, "along_the_path": {"before": {"eV_against_the_top_on_the_structures_mesh": -1.3, "parting_O1–H3_Å": 0.98, "bonded": "O to 1 Rh"}, "top": {"eV_against_the_top_on_the_structures_mesh": 0.0, "parting_O1–H3_Å": 1.61, "bonded": "O to 1 Rh; H to 2 Rh"}, "after": {"eV_against_the_top_on_the_structures_mesh": -0.37, "parting_O1–H3_Å": 3.23, "bonded": "O to 1 Rh; H to 3 Rh"}}, "at_the_top": {"bonds_to_the_slab_Å": {"H3–Rh(s)": [1.8, 1.95]}, "own_bonds_Å": {"O1–H2": 0.98}, "bader_charge_e": -0.24, "bader_charges_e": {"O1": -0.91, "H2": 0.55, "H3": 0.12}, "work_function_eV": {"the_layer_alone": 6.42, "with_it": 6.3}, "wavenumbers_cm-1": "823i 160 179 343 451 576 803 932 3577", "to_the_nearest_spectators_Å": ["H2–O(l) 2.53", "H3–O(l) 2.65", "O1–O(l) 3.28"]}}, "run_times": ["a search for a fragment's layers with the learned potential PET-MAD (84 atoms): 712 s on 16 vCPUs (AMD EPYC).", "anneals by molecular dynamics, and relaxations with a learned potential, and not DFT (72 atoms): 113 s on one shared H100.", "relaxations with a learned potential, and not DFT (72 atoms): 1 s on one shared H100.", "rev-vdW-DF2 relaxation of a slab in our DFT code, 5 runs (72 atoms): 29 to 134 s each on 16 vCPUs (AMD EPYC, Intel Xeon).", "rev-vdW-DF2 single point on a slab in our DFT code, with a search for lower electronic states, 3 runs (72 to 75 atoms): 22 to 323 s each on 16 vCPUs (AMD EPYC).", "a search for a fragment's poses with the learned potential PET-MAD (67 atoms): 63 s on 16 vCPUs (AMD EPYC).", "a search for a step's saddles with the learned potential PET-MAD, 2 runs (67 to 75 atoms): 324 to 1,070 s each on 16 vCPUs (AMD EPYC).", "a search for a fragment's poses among spectators with the learned potential PET-MAD (75 atoms): 100 s on 16 vCPUs (AMD EPYC).", "rev-vdW-DF2 search for a saddle and its ends in our DFT code, with the learned potential PET-MAD choosing the steps (75 atoms): 498 s on 16 vCPUs (AMD EPYC).", "r²SCAN+rVV10 single point on a slab in our DFT code, with a search for lower electronic states, 2 runs (72 to 75 atoms): 107 to 156 s each on 16 vCPUs (AMD EPYC).", "optB88-vdW single point on a slab in our DFT code, with a search for lower electronic states, 2 runs (72 to 75 atoms): 33 to 46 s each on 16 vCPUs (AMD EPYC).", "RPBE single point on a slab in our DFT code, with a search for lower electronic states, 2 runs (72 to 75 atoms): 30 to 32 s each on 16 vCPUs (AMD EPYC).", "rev-vdW-DF2 force constants of an adsorbate by finite differences in our DFT code (75 atoms): 242 s on 16 vCPUs (AMD EPYC)."]}